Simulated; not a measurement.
{"formula": "Sr2PdPtZn", "space_group": "Imm2", "property": "optical response and colour of a metal", "method": {"name": "r²SCAN", "program": "dft", "known_error": "In our tests on 21 metals, its reflectance near 633 nm missed the measured one by 4 percentage points in the median, but by 19 to 28 in copper, TiN and AuAl₂, and in an earlier test by 38 in VN."}, "notes": ["The spectrum is that of independent particles, without local fields or spin–orbit coupling. The free electrons' damping isn't calculated, but taken as 0.1 eV. The transitions between bands are smeared by 0.1 eV, and their lifetimes, which would smooth peaks and dips, are left out.", "A reflectance is a flat surface's at normal incidence, and the colour is that of its mirror reflection in daylight. They and ε are means over polarisations. The film is free-standing and has that mean ε, and the sunlight is AM1.5G. The sphere is far smaller than the wavelength, and a value for a range is a mean over photon energy.", "The lowest plasmon is taken as the first energy at which ε₁ rises through zero with an ε₂ under 2, or under 5 if that zero is sharp. The strongest peak of energy loss can lie far higher."], "values": {"unscreened_plasma_energy_of_free_electrons_eV": 4.64, "least_unscreened_plasma_energy_over_polarisations_eV": 3.77, "polarisation_of_plasmon_and_onset": "along a", "lowest_plasmon_eV": 7.2, "interband_onset_eV": null, "reflectance_percent": {"450 nm": 41, "550 nm": 46, "633 nm": 43, "650 nm": 46}, "permittivity_at_633_nm": {"ε1": -1.6, "ε2": 9.0}, "interband_ε2": {"0.5 eV": 23, "0.75 eV": 26, "1 eV": 24, "1.25 eV": 17, "1.5 eV": 14, "2 eV": 9.2, "3 eV": 7.2, "5 eV": 4.7}, "plasmonic_quality_−ε1/ε2_at_633_nm": 0.17, "colour_CIELAB": {"L*": 73, "a*": -3, "b*": 3, "C*": 4}, "sunlight_absorbed_by_an_opaque_piece_percent": 45, "daylight_through_a_10_nm_film_percent": 41, "width_of_hyperbolic_range_eV": 0.0, "absorption_of_a_small_sphere_in_water_um2_per_um3": {"400 to 700 nm": 25, "700 to 1350 nm": 9.1}, "mean_interband_ε2_from_800_to_2500_nm": 21}, "structure": {"cell": {"a": 4.356, "b": 9.319, "c": 5.831}, "sites": [["Sr", "4d", 0, 0.3051, 0], ["Pd", "2a", 0, 0, 0.2483], ["Pt", "2a", 0, 0, 0.7506], ["Zn", "2b", 0, 0.5, 0.4936]], "relaxed_in": "r²SCAN", "starting_structure": "a calculated one from the Open Quantum Materials Database"}, "ground_state": {"method": "r²SCAN", "program": "dft", "energy_above_hull_meV_per_atom": 0, "magnetic_order": "none"}, "notes_on_the_results": {"notes": ["The free electrons' plasma energy is 4.64 eV (5.4 along a, 3.8 along b and 4.6 along c). The plasmon is given for light polarised along a, where the crystal conducts best. With the transitions between bands, the lowest plasmon lies at 7.20 eV, where that polarisation's ε₁ rises through zero and ε₂, with the free electrons' part, is 1.5. By axis, the lowest plasmons are: 7.20 eV along a, none under 8 eV (a zero at 1.75 eV is too damped) along b and 6.39 eV along c.", "For light polarised along a, the ε₂ of the transitions between bands is already over 1 at 0.3 eV, the lowest energy that is looked at, so no onset is given. A clear window, in which it stays under 1 just above the plasmon, is looked for only where the plasmon lies under 5 eV.", "At 633 nm, by axis, ε is −3.4 + 8.7i along a, 1.9 + 5.7i along b and −3.2 + 13i along c. Depending on the polarisation, it reflects 50% along a, 28% along b and 52% along c, a contrast of 24 points.", "The absorption of a small sphere of it in water has no strong, clear peak between 0.5 and 5 eV, but rises to 101 μm² per μm³ by 5 eV. The sphere's plasmon needs ε₁ near −3.5 and a small ε₂.", "From 1.76 eV to 4.64 eV, ε₁ is negative for one polarisation and positive for another, and that is the widest of several such stretches. But to count as hyperbolic it has to be larger in size than ε₂ in both, and no such range is 0.05 eV wide. Within that stretch it comes nearest at 4.13 eV, where ε is −1.4 + 7.5i along a, 6.4 + 8.6i along b and −3.3 + 4.4i along c."]}, "run_times": {"this_property": ["r²SCAN single point with independent-particle optics (5 atoms, 576 k-points, 54 empty bands): 22 min on 4 vCPUs (AMD EPYC)."]}}